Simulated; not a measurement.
{"formula": "Eu2VMoO6", "space_group": "P-1", "property": "Mössbauer parameters", "of": {"nucleus": "151Eu"}, "method": {"name": "r²SCAN", "program": "dft", "known_error": "In our tests its isomer shifts missed 26 measured ones by 1.3 mm/s on average, of a range of 14."}, "notes": ["The parameters are for atoms at rest. Velocities are for the γ ray of 21.54 keV. They are calculated without the U, on the structure and in the magnetic order that r²SCAN+U gave. The coupling is eQVzz, for the ground level's tabulated quadrupole moment Q of +903 mb (Stone, IAEA, INDC(NDS)-0833, 2021).", "The isomer shift is against EuF₃, from the density at the nucleus by a straight line that is fitted to the measured shifts of 26 sites. It spreads the shifts of Eu(II) about half as widely again as they are measured. For Eu(III) it has held only in oxides and a fluoride. Beside Cl and Br, r²SCAN left that ion partly divalent, and its shift 4 mm/s too low. We haven't compared this nucleus's calculated couplings with measured ones.", "Spin–orbit coupling is left out, which can move the gradients at and beside Eu. In our tests it moved some heavy elements' by next to nothing, and Bi's in Bi₂Se₃ by over half.", "The gradients are those of the magnetic state, whose order, uneven filling of the orbitals or slight distortion can give a site a gradient or an asymmetry that the structure's symmetry forbids.", "In a metal, Eu that is really trivalent or of intermediate valence can come out too nearly divalent, with a shift that is several mm/s too low.", "The remaining notes are on the crystal's structure and ground state.", "r²SCAN can make the volume of a compound of divalent Eu 5% too small. It also binds trivalent Eu too weakly, by about 0.6 eV for each Eu atom beyond its usual error, in our test against measurement.", "r²SCAN+U can choose the wrong magnetic order, or give one to a crystal that really has none."], "caution": "The crystal's structure or ground state is in some doubt; see the notes after the results.", "structure": {"cell": {"a": 5.508, "b": 5.527, "c": 5.541, "alpha": 90.7, "beta": 118.69, "gamma": 119.62}, "sites": [["Eu", "2i", 0.4926, 0.7392, 0.2365], ["V", "1a", 0, 0, 0], ["Mo", "1g", 0, 0.5, 0.5], ["O", "2i", -0.0093, 0.2914, 0.1949], ["O", "2i", 0.08, 0.833, 0.3371], ["O", "2i", 0.5144, 0.7094, 0.8042]], "relaxed_in": "r²SCAN+U (U = 1 eV on V and 2.7 eV on Mo)", "starting_structure": "a calculated one from the Open Quantum Materials Database"}, "values": {"sites": {"Eu": {"isomer_shift_mm_per_s": -8.4, "quadrupole_coupling_mm_per_s": null}}}, "ground_state": {"method": "r²SCAN+U", "program": "dft", "energy_above_hull_meV_per_atom": 21, "magnetic_order": "antiferromagnetic"}, "notes_on_the_results": {"notes": ["At Eu the calculation gives a quadrupole coupling eQVzz of −13.46 mm/s, from Vzz = −10.7 towards a neighbouring O and η = 0.70, with Vzz in 10²¹ V/m².", "No quadrupole coupling is given as a value, since the f shell isn't half full, and this calculation can't be relied on for which of its orbitals are filled.", "No hyperfine field is given, since in our tests at Eu and Gd its contact part was 3 to 8 times the whole measured field.", "The remaining notes are on the crystal's structure and ground state.", "One compound that might be among its lowest competing phases, Eu₄Mo₄O₁₁ (from the Materials Project, space group Pbam, with 76 atoms in its primitive cell), went uncalculated, so the energy above the hull may be too low.", "Its Eu has a moment of about 6 μB, which marks it as trivalent, or nearly so. The real trivalent ion has no moment in its ground state, since its orbital moment, which is left out here, cancels its spin. r²SCAN+U also puts its one empty majority-spin 4f level at or just above the Fermi level, which closes any real gap or makes it far too narrow.", "The electrons with a U may settle in several states, and this is the lowest that a search found in this cell.", "r²SCAN puts europium's filled 4f states too high, which often closes a gap. In that functional the crystal's electrons nearly fill whole bands, so the real one may well be a semiconductor."]}, "run_times": {"this_property": ["r²SCAN single point, 2 runs (20 atoms, spin-polarised): 25 s (36 k-points) and 6.8 min (350 k-points) on 16 vCPUs (Intel Xeon).", "r²SCAN single point with electric field gradients, 2 runs (20 atoms, spin-polarised): 3.2 min (350 k-points) and 18 min (768 k-points) on 16 vCPUs (Intel Xeon).", "Together these used 7.5 vCPU-hours."]}}